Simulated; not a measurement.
{"formula": "La2MnGa6", "space_group": "Fm-3m", "property": "electric field gradients and quadrupole couplings", "method": {"name": "r²SCAN", "program": "dft", "known_error": "In our tests on 74 crystals, none a known magnet or with a U, 83 quadrupole couplings lay typically 10% from the measured ones, but small ones can be far off, and in four salts with nearly degenerate d orbitals Fe's Mössbauer splittings were mostly 1.6 to 3 times too large."}, "notes": ["The gradients are for atoms at rest. Vzz is the tensor's principal value of largest size. A coupling is the size of eQVzz/h, for the isotope's tabulated quadrupole moment Q (Stone, IAEA, INDC(NDS)-0833, 2021).", "The gradients are those of the magnetic state, whose order, uneven filling of the orbitals or slight distortion can give a site a gradient or an asymmetry that the structure's symmetry forbids. Where it makes a site's atoms differ, the largest is given. An NQR line leaves out the hyperfine field of that order, which would split it.", "The remaining notes are on the crystal's structure and ground state.", "r²SCAN can give a metal moments that are too large, or that the real one lacks, and can choose the wrong order."], "caution": "Some of these results are doubtful; see the notes after them.", "values": {"sites": {"La": {"Vzz_1e21_V_per_m2": 0.0}, "Mn": {"Vzz_1e21_V_per_m2": 0.0}, "Ga": {"Vzz_1e21_V_per_m2": -0.77, "asymmetry": 0.0, "Vzz_axis": "along ⟨100⟩ (towards a neighbouring Mn)", "isotope": "69Ga", "quadrupole_coupling_size_MHz": 3.2, "highest_NQR_line_MHz": 1.6}}}, "structure": {"cell": {"a": 9.03}, "sites": [["La", "8c", 0.25, 0.25, 0.25], ["Mn", "4a", 0, 0, 0], ["Ga", "24e", 0.2877, 0, 0]], "relaxed_in": "r²SCAN", "starting_structure": "a calculated one from the Open Quantum Materials Database"}, "ground_state": {"method": "r²SCAN", "program": "dft", "energy_above_hull_meV_per_atom": 5, "magnetic_order": "ferromagnetic"}, "notes_on_the_results": {"notes": ["At Ga, a coarser mesh of k-points changes the gradient by 7%.", "Among the atoms of Ga, Vzz lies along 3 different directions.", "By Löwdin's projections, Ga's p orbital along the axis of Vzz holds 0.75 electrons, and the two across it 0.70 each on average. These counts move charge from anions to cations, so they compare only between sites with like neighbours, and to about 0.03 electron. In our tests an imbalance of under 0.2 electron followed the gradient poorly."]}, "run_times": {"this_property": ["r²SCAN single point with electric field gradients (9 atoms, 13×13×13 k-mesh, spin-polarised): 24 s on 16 vCPUs (AMD EPYC).", "r²SCAN single point with electric field gradients (9 atoms, 1,024 k-points, spin-polarised): 39 s on 4 vCPUs (AMD EPYC).", "r²SCAN single point (9 atoms, 8×8×8 k-mesh, spin-polarised): 37 s on 4 vCPUs (AMD EPYC).", "Together these used 11 vCPU-minutes."]}}